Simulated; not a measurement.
{"formula": "AgMnS2", "space_group": "Cm", "property": "magnetic ground state among collinear orders", "method": {"name": "r²SCAN", "program": "dft", "known_error": "On metals of V to Ni other than oxides and halides in our tests, it told rightly whether a magnet has a net moment or is an antiferromagnet in 82 of 96, made strong magnets' net moments 14% too large on average, and gave moments to 13 of 22 that have no magnetic order. Its competing phases and elements may have used any of our builds. Put on one zero, their energies agreed within 0.13 meV per atom in nine of ten, but about one magnetic run in fifty ended in another state."}, "notes": ["The moments are spins alone, and a site's is that within a sphere whose radius is about 0.4 of its atom's shortest bond.", "Plain r²SCAN's moments in the antiferromagnetic metals that we tested were about right where the measured ones are large, but 1 to 2 μB too high where those are about 2 μB or less. Plain r²SCAN also gives moments, small or large, to many metals that have no magnetic order.", "Without a U, r²SCAN can turn an insulating sulfide or selenide with moments into a metal, as r²SCAN did GaV₄S₈ in our tests, though most such metals had no gap in HSE06 either."], "caution": "Some of these results are doubtful; see the notes after them.", "structure": {"cell": {"a": 6.054, "b": 3.626, "c": 6.821, "beta": 91.25}, "sites": [["Ag", "2a", 0, 0, 0], ["Mn", "2a", 0.2746, 0, 0.5355], ["S", "2a", 0.6003, 0, 0.7425], ["S", "2a", 0.9432, 0, 0.3487]], "relaxed_in": "r²SCAN", "starting_structure": "a calculated one from the Alexandria database"}, "values": {"magnetic_order": "antiferromagnetic", "kind_of_order_is_decided_in_this_method": true, "net_moment_μB_per_formula_unit": 0.0, "site_moments_μB": {"Mn": [3.68, -3.68]}, "list_of_orders": [{"order": "parallel spins", "energy_meV_per_magnetic_atom": 0}, {"order": "spins opposed in none of the Mn–Mn pairs at 3.57 Å, none at 6.18 Å and half at 6.83 Å", "energy_meV_per_magnetic_atom": 9.6}, {"order": "spins opposed in none of the Mn–Mn pairs at 3.57 Å, none at 6.18 Å and all at 6.83 Å", "energy_meV_per_magnetic_atom": 15.1}, {"order": "the ground state's order (spins opposed in 2/3 of the Mn–Mn pairs at 3.57 Å, 2/3 at 6.18 Å and all at 6.83 Å)", "energy_meV_per_magnetic_atom": 23}]}, "ground_state": {"method": "r²SCAN", "program": "dft", "energy_above_hull_meV_per_atom": 26}, "notes_on_the_results": {"notes": ["By their coarse meshes of k-points, the list's energies can be several meV off.", "The crystal's relaxation began in space group P3m1 with 4 atoms in the primitive cell, and didn't keep that symmetry.", "Spins are opposed in all of the Mn–Mn pairs at 3.53 Å and in none at 3.63 Å.", "This is the lowest state found from eight collinear starts. The list's distances and energies, per Mn, are from rougher runs with fewer k-points, on the structure relaxed from parallel spins. With the two compared states relaxed and with the full k-points, this state lies 9.4 meV per Mn below parallel spins. The list leaves out further states, from +34 up.", "This order ends lower than in the list, after a relaxation that strains the crystal by up to 2.5% and shifts atoms by up to 0.28 Å."]}}